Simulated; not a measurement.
{"formula": "La2PdSn6", "space_group": "Amm2", "property": "Mössbauer parameters", "of": {"nucleus": "119Sn"}, "method": {"name": "r²SCAN", "program": "dft", "known_error": "In our tests its isomer shifts missed 27 measured ones by 0.12 mm/s on average, and its splittings were typically a quarter off, and too large for tin(II)."}, "notes": ["The parameters are for atoms at rest. Velocities are for the γ ray of 23.87 keV. The splitting has the sign of eQVzz, for the excited level's tabulated quadrupole moment Q of −132 mb (Stone, IAEA, INDC(NDS)-0833, 2021). A site's number counts its element's sites in the structure's order.", "The isomer shift is against CaSnO₃ or SnO₂, from the density at the nucleus by a straight line that is fitted to the measured shifts of 27 sites. How well it ranks similar crystals hasn't been tested.", "Spin–orbit coupling is left out, which can move the gradients at and beside Sn. In our tests it moved some heavy elements' by next to nothing, and Bi's in Bi₂Se₃ by over half.", "Where the asymmetry is near 1, the signs and Vzz's axis say little."], "caution": "The crystal's structure or ground state is in some doubt; see the notes after the results.", "structure": {"cell": {"a": 4.524, "b": 4.503, "c": 24.327}, "sites": [["La", "2a", 0, 0, 0], ["La", "2a", 0, 0, 0.3346], ["Pd", "2b", 0.5, 0, 0.5548], ["Sn", "2a", 0, 0, 0.6139], ["Sn", "2a", 0, 0, 0.7314], ["Sn", "2b", 0.5, 0, 0.114], ["Sn", "2b", 0.5, 0, 0.2319], ["Sn", "2b", 0.5, 0, 0.4479], ["Sn", "2b", 0.5, 0, 0.874]], "relaxed_in": "r²SCAN", "starting_structure": "a calculated one from the Alexandria database"}, "values": {"sites": {"Sn1": {"isomer_shift_mm_per_s": 1.97, "quadrupole_splitting_mm_per_s": -1.13, "Vzz_1e21_V_per_m2": 12.0, "asymmetry": 0.94, "Vzz_axis": "along b"}, "Sn2": {"isomer_shift_mm_per_s": 2.25, "quadrupole_splitting_mm_per_s": -1.03, "Vzz_1e21_V_per_m2": 10.9, "asymmetry": 0.92, "Vzz_axis": "along a"}, "Sn3": {"isomer_shift_mm_per_s": 1.98, "quadrupole_splitting_mm_per_s": -1.2, "Vzz_1e21_V_per_m2": 13.7, "asymmetry": 0.6, "Vzz_axis": "along a"}, "Sn4": {"isomer_shift_mm_per_s": 2.25, "quadrupole_splitting_mm_per_s": 1.04, "Vzz_1e21_V_per_m2": -11.1, "asymmetry": 0.94, "Vzz_axis": "along c (towards a neighbouring Sn)"}, "Sn5": {"isomer_shift_mm_per_s": 1.82, "quadrupole_splitting_mm_per_s": -0.74, "Vzz_1e21_V_per_m2": 8.38, "asymmetry": 0.61, "Vzz_axis": "along b"}, "Sn6": {"isomer_shift_mm_per_s": 2.17, "quadrupole_splitting_mm_per_s": 1.26, "Vzz_1e21_V_per_m2": -15.2, "asymmetry": 0.12, "Vzz_axis": "along a"}}, "mean_isomer_shift_mm_per_s": 2.08}, "ground_state": {"method": "r²SCAN", "program": "dft", "energy_above_hull_meV_per_atom": 27, "magnetic_order": "none"}, "notes_on_the_results": {"notes": ["By Löwdin's projections, Sn1's valence shell holds 1.40 s and 2.65 p electrons, of which the p orbital along the axis of Vzz holds 0.83 electrons, and the two across it 0.91 each on average; Sn3's valence shell holds 1.40 s and 2.64 p electrons, of which the p orbital along the axis of Vzz holds 0.81 electrons, and the two across it 0.92 each on average; Sn6's valence shell holds 1.42 s and 2.77 p electrons, of which the p orbital along the axis of Vzz holds 1.08 electrons, and the two across it 0.85 each on average. These counts move charge from anions to cations, so they compare only between sites with like neighbours, and to about 0.03 electron. In our tests such counts followed large changes of a gradient, but not always those of about 10%. In a few test crystals an s electron was worth about +3.6 mm/s of shift, and a p electron −0.4.", "The remaining notes are on the crystal's structure and ground state.", "The crystal lies 27 meV per atom above another structure of this formula, one built by analogy with a form of Dy₂PdGe₆, in space group Cmce."]}, "run_times": {"this_property": ["r²SCAN single point with electric field gradients, 2 runs (9 atoms): 23 s (800 k-points) and 55 s (1,600 k-points) on 16 vCPUs (AMD EPYC).", "r²SCAN single point (9 atoms, 432 k-points): 76 s on 4 vCPUs (AMD EPYC).", "Together these used 26 vCPU-minutes."]}}